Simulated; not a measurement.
{"formula": "ScAuIn", "space_group": "P-62m", "property": "relaxed structure and formation energy", "method": {"name": "r²SCAN", "program": "our DFT code", "known_error": "On alloys and other crystals with few anions or none in our tests, it missed measured formation enthalpies by 0.05 eV per atom and volumes by 1.5% on average. Its competing phases and elements may have used any of our builds. Put on one zero, their energies agreed within 0.13 meV per atom in nine of ten, but about one magnetic run in fifty ended in another state."}, "notes": ["A learned potential took the relaxation's first steps, and DFT finished it. No distortion of lower symmetry was looked for, except any that an order of spins or orbitals brings, so the crystal may be unstable against one.", "The values with spin–orbit coupling rest on a further run, with no atom moved. All the others leave it out. In our tests on six compounds, our DFT code and VASP differed by 0.01 eV per atom on average in the coupling's effect on the formation energy.", "The hull is built from a list of measured and predicted phases of these elements, in the same method. Most of those were relaxed by a learned potential and then loosely by DFT, which in a few left the potential's cell as it was.", "In our tests the cohesive energies of 22 transition metals missed by 0.4 eV per atom on average, and a compound carries its elements' errors in proportion.", "The states at the Fermi level are averaged over about 0.1 eV.", "A label such as Au1 counts that element's sites, in the structure's order.", "The formation energy is relative to hcp Sc (ferromagnetic in r²SCAN, unlike the real metal; the moments lower that metal by about 40 meV per Sc atom), fcc Au and tetragonal In."], "structure": {"cell": {"a": 7.64, "c": 3.633}, "sites": [["Sc", "3f", 0.3935, 0, 0], ["Au", "1a", 0, 0, 0], ["Au", "2d", "1/3", "2/3", 0.5], ["In", "3g", 0.7254, 0, 0.5]], "relaxed_in": "r²SCAN", "before_relaxation": {"source": "a calculated one from the Open Quantum Materials Database", "space_group": "P-62m", "cell": {"a": 7.72, "c": 3.61}, "sites": [["Sc", "3f", 0.3914, 0, 0], ["Au", "1a", 0, 0, 0], ["Au", "2d", "1/3", "2/3", 0.5], ["In", "3g", 0.723, 0, 0.5]]}}, "values": {"formation_energy_eV_per_atom": -0.743, "energy_above_hull_meV_per_atom": 5, "cohesive_energy_eV_per_atom": 4.03, "band_gap_eV": 0.0, "states_at_fermi_level_per_eV_per_atom": 0.22, "unenhanced_sommerfeld_coefficient_mJ_per_K2_per_mol_of_atoms": 0.52, "density_g_per_cm3": 9.68, "volume_Å3_per_atom": 20.4, "magnetic_order": "none", "formation_energy_with_spin_orbit_eV_per_atom": -0.77, "band_gap_with_spin_orbit_eV": 0.0, "states_at_fermi_level_with_spin_orbit_per_eV_per_atom": 0.23, "dimensions_of_bonding": 3, "is_polar": false, "nearest_neighbours_Å": {"Au–In": 2.78, "Sc–Au": 2.97}, "neighbours": {"Sc": "5 Au (4 at 2.97 and 1 at 3.01 Å), 6 In (2 at 3.12 and 4 at 3.23 Å) and 2 Sc at 3.63 Å", "Au1": "6 In at 2.78 Å and 3 Sc at 3.01 Å", "Au2": "3 In at 2.80 Å and 6 Sc at 2.97 Å", "In": "4 Au (2 at 2.78 and 2 at 2.80 Å) and 6 Sc (2 at 3.12 and 4 at 3.23 Å)"}, "shortest_distances_of_other_pairs_Å": {"Au–Au": 3.63, "In–In": 3.63}, "lowest_mixture_of_other_formulas": [{"formula": "Sc2Au2In", "space_group": "P4_2/mnm", "share_of_atoms": 0.476, "formation_energy_eV_per_atom": -0.825, "structure_is_from": "the Materials Project"}, {"formula": "Sc3Au2In3", "space_group": "P-62m", "share_of_atoms": 0.381, "formation_energy_eV_per_atom": -0.708, "structure_is_from": "OQMD"}, {"formula": "AuIn2", "space_group": "Fm-3m", "share_of_atoms": 0.143, "formation_energy_eV_per_atom": -0.312, "structure_is_from": "the Materials Project"}], "energy_above_that_mixture_meV_per_atom": -35}, "notes_on_the_results": {"notes": ["The crystal lies 5 meV per atom above another structure of this formula, one built by analogy with a form of ScAuAl, in space group P-62c. That structure has a formation energy of −0.748 eV per atom and 20.4 Å³ per atom, and is listed with 18 atoms in its primitive cell. On its own mesh of k-points, that structure's gap is zero in r²SCAN.", "The relaxed crystal is itself among the listed phases, one built by analogy with a form of LuAuIn.", "No lower state came from starting with parallel spins."]}, "run_times": {"relaxation_and_ground_state": ["The learned potential PET-MAD, first guess at the structure, which DFT may not use (9 atoms): 10 s on 4 vCPUs (Intel Xeon).", "Our DFT code, r²SCAN single point, 5 runs (9 atoms): from 17 s (250 k-points, light settings) to 40 s (686 k-points) on 4 vCPUs (Intel Xeon), summing to 2.5 min.", "Our DFT code, r²SCAN relaxation (9 atoms, 275 k-points, 5 steps): 30 s on 4 vCPUs (Intel Xeon).", "Our DFT code, r²SCAN relaxation (9 atoms, 686 k-points, 5 steps): 27 s on 16 vCPUs (Intel Xeon).", "Our DFT code, r²SCAN single point with band energies (9 atoms, 275 k-points, bands at 132 k-points): 18 s on 16 vCPUs (Intel Xeon).", "Our DFT code, r²SCAN single point with density of states (9 atoms, 128 k-points, 1,024-point k-mesh for the density of states): 37 s on 4 vCPUs (Intel Xeon).", "Our DFT code, r²SCAN+SOC single point with density of states (9 atoms, 128 k-points, 1,024-point k-mesh for the density of states): 29 s on 16 vCPUs (Intel Xeon).", "Together these used 35 vCPU-minutes."]}}